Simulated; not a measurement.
{"formula": "Li(H2SeO3)(HSeO3)", "space_group": "Pc", "property": "relaxed structure and ground state", "method": {"name": "PBE0", "program": "dft", "in_general": "The crystal is relaxed with density functional theory in a plane-wave PAW code, using PBE0, a hybrid functional with a quarter of exact exchange, with spin. DFT starts from a learned potential's guess (PET-MAD or PET-OMat) where that lies near the starting structure, and from the starting structure too where the guess goes far. A few collinear magnetic orders are tried wherever a moment survives, and the relaxation keeps the starting symmetry unless such an order lowers it. All this is at 0 K, for perfectly ordered crystals, without zero-point energy, spin–orbit coupling, a Hubbard U or long-range dispersion forces. Here r²SCAN relaxes each crystal first and searches its magnetic orders. PBE0 then relaxes it again on a coarser k-mesh, and its energy is corrected to the usual mesh by the change that r²SCAN shows between the two. In HSE06, where we tested it, that leaves an error of about 2 meV per atom in an insulator, and up to 20 in a metal. Where both functionals give a crystal no moments and a gap of over 0.15 eV, and r²SCAN shows that the coarser mesh displaces its structure, that is corrected in the same way."}, "structure": {"cell": {"a": 5.486, "b": 8.443, "c": 7.113, "beta": 123.04}, "sites": [["Li", "2a", 0, 0.2107, 0], ["H", "2a", -0.0148, 0.3741, 0.6093], ["H", "2a", 0.4915, 0.2241, 0.5631], ["H", "2a", 0.8971, 0.1515, 0.3317], ["Se", "2a", 0.3264, 0.1014, 0.7761], ["Se", "2a", 0.6021, 0.3768, 0.2325], ["O", "2a", 0.0759, 0.0305, 0.5228], ["O", "2a", 0.1624, 0.2572, 0.8069], ["O", "2a", 0.404, 0.2747, 0.2989], ["O", "2a", 0.5688, 0.2019, 0.723], ["O", "2a", 0.8003, 0.2281, 0.1999], ["O", "2a", 0.8768, 0.4565, 0.4864]], "relaxed_in": "PBE0", "starting_structure": "a measured one, of the deuterated compound, from the Crystallography Open Database", "before_relaxation": {"space_group": "Pc", "cell": {"a": 5.447, "b": 7.903, "c": 7.148, "beta": 122.41}, "sites": [["Li", "2a", 0, 0.2433, 0], ["H", "2a", 0.0133, 0.3876, 0.6077], ["H", "2a", 0.4988, 0.2275, 0.5542], ["H", "2a", 0.9005, 0.1484, 0.3247], ["Se", "2a", 0.3295, 0.1008, 0.7674], ["Se", "2a", 0.6189, 0.3946, 0.2291], ["O", "2a", 0.0779, 0.0248, 0.519], ["O", "2a", 0.1717, 0.2737, 0.7975], ["O", "2a", 0.4168, 0.2912, 0.299], ["O", "2a", 0.5755, 0.2012, 0.7121], ["O", "2a", 0.8042, 0.2299, 0.1921], ["O", "2a", 0.9005, 0.4781, 0.4757]]}}, "values": {"volume_Å3_per_atom": 11.51, "density_g_per_cm3": 3.17, "formation_energy_eV_per_atom": -1.055, "band_gap_eV": 6.77, "least_direct_gap_eV": 6.82, "magnetic_order": "none"}, "measured": ["Measured at an unlisted temperature: a = 5.447 Å, b = 7.903 Å, c = 7.148 Å and β = 122.41° (Liminga and Tellgren, Acta Crystallographica B 38, 1551, 1982; COD 2107041). That crystal had deuterium in place of hydrogen. The relaxed volume is 6.3% larger. In the measured cell, the relaxed fractional coordinates put every atom within 0.28 Å of its measured place."], "notes_on_the_results": {"notes": ["Relaxed Li(H₂SeO₃)(HSeO₃): space group Pc, 24 atoms in the primitive cell, 11.51 Å³ per atom, 3.17 g/cm³", "Neighbours: Li has 5 O at 2.04 to 2.22 Å [LiO₅ square pyramid]. H1, H2 and H3 have 1 O at 0.99 to 1.02 Å, and face 1 O at 1.55 to 1.72 Å (O–H···O 172 to 176°). Se1 and Se2 have 3 O at 1.64 to 1.78 Å [SeO₃ trigonal pyramid]. O1 and O2 have 1 H at 1.55 Å on another atom, 1 Se at 1.67 Å and 1 Li at 2.04 to 2.07 Å. O3 has 1 Se at 1.64 Å and 1 Li at 2.14 Å. O4 and O5 have 1 H at 0.99 to 1.02 Å, 1 Se at 1.76 to 1.78 Å and 1 Li at 2.10 to 2.22 Å. O6 has 1 H at 1.02 Å and 1 Se at 1.74 Å.", "The strongest bonds, judged by their lengths, form layers, and the shortest contact between those is Li–O at 2.88 Å.", "Formation energy: −1.055 eV per atom, from bcc Li (space group Im-3m), H₂ molecules, trigonal Se (space group P3_121) and O₂ molecules.", "Magnetism: no moments.", "r²SCAN had relaxed the crystal to 10.82 Å³ per atom.", "Band gap (PBE0): 6.77 eV, indirect, from the zone-boundary point k = (0.5, 0, 0) to the zone-boundary point k = (0.5, 0.5, 0). The least direct gap is 6.82 eV, at the zone-boundary point k = (0.5, 0.5, 0). On this structure r²SCAN's gap is 4.94 eV, and its least direct gap is 4.99 eV. Here k is in the reciprocal axes of the conventional cell."]}, "run_times": {"this_calculation": ["The learned potential PET-MAD, first guess at the structure, which DFT may not use (24 atoms): 11 s on 4 vCPUs (Intel Xeon).", "r²SCAN single point, 2 runs (24 atoms): 6 s (12 k-points) and 19 s (40 k-points, spin-polarised) on 4 vCPUs (AMD EPYC).", "r²SCAN single point, 2 runs (24 atoms, 144 k-points): 11 to 19 s each on 16 vCPUs.", "r²SCAN relaxation (24 atoms, 40 k-points, 6 steps): 8 s on 16 vCPUs (AMD EPYC).", "PBE0 relaxation, 2 runs (24 atoms, 12 k-points): 20 s (2 steps) and 81 s (11 steps) on 16 vCPUs (AMD EPYC).", "r²SCAN single point with band energies (24 atoms, 40 k-points, bands at 67 k-points): 16 s on 16 vCPUs (AMD EPYC).", "r²SCAN single point with band energies (24 atoms, 40 k-points, bands at 10 k-points): 11 s on 4 vCPUs (AMD EPYC).", "PBE0 single point with band energies (24 atoms, 24 k-points, bands at 2 k-points): 29 s on 16 vCPUs (AMD EPYC).", "Together these used 52 vCPU-minutes."]}}